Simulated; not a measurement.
{"formula": "BaNi2As2", "space_group": "I4/mmm", "property": "plasma frequency and Fermi velocity", "method": {"name": "r²SCAN", "program": "The DFT code and BoltzTraP2 26.3.1", "known_error": "In our tests on 28 metals, its plasma frequencies missed the measured ones by 13% in the median and were mostly too high, most of all in the magnets Fe and FeSn, at 1.7 and 2.6 times the measured."}, "notes": ["BoltzTraP2 interpolated the bands from 187 irreducible k-points. The sums over the Fermi surface are at 300 K, without spin–orbit coupling. The plasma frequency is Drude's, unscreened. All electrons are taken to have one mean free path λ, which isn't calculated. Correlations that make electrons heavier are left out."], "values": {"plasma_frequency_eV": 4.57, "rms_fermi_velocity_1e5_m_per_s": 4.79, "resistivity_times_mean_free_path_1e-16_ohm_m2": 11.6, "lowest_plasma_frequency_eV": 2.73, "highest_plasma_frequency_eV": 5.25, "resistivity_times_mean_free_path_along_best_axis_1e-16_ohm_m2": 8.92, "resistivity_times_mean_free_path_along_worst_axis_1e-16_ohm_m2": 30.0}, "measured": ["The measured plasma energy is about 4.33 eV, in the basal plane, from the sum rule up to 7,500 cm⁻¹, at 300 K, by optical reflectance, on a single crystal (Chen et al., arXiv:0905.0841, 2009).", "Measured: plasma energy 4.67 eV (single crystal, in the basal plane, 300 K, reflectance).", "Measured: plasma energy 4.33 eV (single crystal, in the basal plane, 300 K, reflectance)."], "structure": {"cell": {"a": 4.089, "c": 12}, "sites": [["Ba", "2a", 0, 0, 0], ["Ni", "4d", 0, 0.5, 0.25], ["As", "4e", 0, 0, 0.3444]], "relaxed_in": "r²SCAN", "starting_structure": "a calculated one from the Materials Project"}, "ground_state": {"method": "r²SCAN", "program": "dft", "energy_above_hull_meV_per_atom": 0, "magnetic_order": "none"}, "notes_on_the_results": {"notes": ["The plasma frequency is 5.25 eV in the ab plane and 2.73 along c, with a root mean square of 4.57.", "The resistivity times λ is 8.92 × 10⁻¹⁶ Ω m² in the ab plane and 30.0 along c, with a harmonic mean of 11.6.", "The remaining notes are on the crystal's structure and ground state.", "The crystal's relaxation began in space group C2/m with 5 atoms in the primitive cell, and ended within 0.03 Å of the higher symmetry of space group I4/mmm."]}, "run_times": {"this_property": ["r²SCAN single point with band energies, 3 runs (5 atoms, 512 k-points): from 12 s (bands at 87 k-points) to 17 s (bands at 320 k-points) on 4 vCPUs (AMD EPYC), summing to 44 s.", "BoltzTraP2, band interpolation and Boltzmann transport, 2 runs (5 atoms, 4 bands): 5 s (87 irreducible k-points) and 6 s (187 irreducible k-points) on 4 vCPUs (AMD EPYC).", "Together these used 3.7 vCPU-minutes."]}}